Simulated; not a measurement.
{"formula": "Ra2LaCu2CoO7", "space_group": "Pmmm", "property": "orbital make-up of the electronic states", "method": {"name": "r²SCAN+U (U = 3 eV on Cu and 2.3 eV on Co), with Löwdin's projections of the states", "program": "our DFT code", "known_error": "In our tests on eleven compounds of Cr to Ni, VASP's U, which acts on other orbitals than our DFT code's, gave the d states 1 to 9 points more of the valence edge, in one made the lowest empty state another band's, and moved the d states' centre up by up to 0.4 eV and the anion's p down by up to 0.6 in the five where those were compared, while another choice of orbitals often changes a share by 10 to 60% of itself."}, "notes": ["Our DFT code projects the states on free atoms' orbitals, made orthogonal by Löwdin's method, and our own script averages over energy, so counts and shares are approximate.", "A shell's centre is the mean energy of the middle 80% of its filled states, over all its element's atoms, and its marks are the means around their 10% and 90% points. Its count includes its share of the bonds, so a formally empty shell has one too.", "What a shell has below the lowest energy that is counted, as in the 2s bands of N, O and F, is left out, so its count can be short.", "Energies are from the valence-band top, and states are counted down to −12 eV. A shell may have gaps between its marks, so its centre is a mean and needn't be a level. Weight in a distant band can pull a mark far out, and the centre too.", "The U lowers the filled states of the shell that it acts on and raises the empty ones, so these figures depend on its size.", "The shares of the highest filled and the lowest empty state are means over any states that are degenerate with them. Those within 0.3 eV can differ, since a flatter band nearby can outweigh that state.", "The rest of the states lies in shells that aren't named, such as most elements' outer s, or in no orbital, as between the atoms. Most metals' empty p shells aren't projected on, so their neighbours' counts and shares take in part of that weight.", "The empty d shell of Ra is projected on for the shares, and not for the counts.", "The d shells of Ra and La are wide enough to take in part of the neighbours' states, so their weight in the filled states can be too high.", "The f shell of La is empty in the free atom, so its count is mixed in from other states, and its weight in the filled states depends much on the projection.", "The values leave out spin–orbit coupling.", "The remaining notes are on the crystal's structure and ground state.", "One compound that might be among its lowest competing phases, Ra₈Co₇O₂₁ (structure by analogy, space group Fdd2, with 72 atoms in its primitive cell), went uncalculated, so the energy above the hull may be too low.", "Nearly all the compounds of Ra from which the hull is built are copies of like elements' compounds, so a missing competing phase is likelier than usual.", "In our tests on ten oxides and oxychlorides of divalent Cu, the gap in r²SCAN with a U missed measured ones by 0.4 eV on average, and was from 1.0 too narrow to 0.4 too wide.", "r²SCAN+U can choose the wrong magnetic order, or give one to a crystal that really has none.", "Where Cu is beyond divalent, the gap and the moments can be false: r²SCAN with a U gave both to LaCuO₃, whose films are paramagnetic metals (Wang et al., arXiv:2504.07369, 2025)."], "caution": "The crystal's structure or ground state is in some doubt; see the notes after the results.", "values": {"filled_shells": {"La 5d": {"electrons_per_atom": 1.2, "centre_eV": -3.08, "lower_mark_eV": -5.5, "upper_mark_eV": -1.5}, "La 4f": {"electrons_per_atom": 0.2, "centre_eV": -1.82, "lower_mark_eV": -4.5, "upper_mark_eV": -0.9}, "Cu 3d": {"electrons_per_atom": 9.2, "centre_eV": -4.0, "lower_mark_eV": -5.5, "upper_mark_eV": -1.8}, "Co 3d": {"electrons_per_atom": 7.1, "centre_eV": -3.63, "lower_mark_eV": -5.6, "upper_mark_eV": -1.0}, "O 2p": {"electrons_per_atom": 5.1, "centre_eV": -2.36, "lower_mark_eV": -5.2, "upper_mark_eV": -0.8}}, "shares_within_0.3_eV_of_the_valence_band_top_percent": {"O 2p": 76, "Co 3d": 17, "Ra 6d": 2, "Cu 3d": 1, "the rest": 3}, "shares_within_0.3_eV_of_the_conduction_band_bottom_percent": {"Co 3d": 47, "O 2p": 28, "Cu 3d": 5, "Ra 6d": 3, "the rest": 16}, "shares_of_the_highest_filled_state_percent": {"O 2p": 73, "Co 3d": 22, "Ra 6d": 1, "the rest": 4}, "shares_of_the_lowest_empty_state_percent": {"Co 3d": 52, "O 2p": 24, "Ra 6d": 3, "Cu 3d": 1, "La 5d": 1, "the rest": 19}}, "structure": {"cell": {"a": 3.965, "b": 3.936, "c": 12.092}, "sites": [["Ra", "2q", 0, 0, 0.3168], ["La", "1a", 0, 0, 0], ["Cu", "2t", 0.5, 0.5, 0.1457], ["Co", "1h", 0.5, 0.5, 0.5], ["O", "1d", 0.5, 0, 0.5], ["O", "2r", 0, 0.5, 0.1305], ["O", "2s", 0.5, 0, 0.1285], ["O", "2t", 0.5, 0.5, 0.3519]], "relaxed_in": "r²SCAN+U (U = 3 eV on Cu and 2.3 eV on Co)", "starting_structure": "a guess, made by putting other elements into another crystal's structure, with its cell estimated from like compounds, by learned potentials and a fit to DFT's volumes"}, "ground_state": {"method": "r²SCAN+U", "program": "our DFT code", "energy_above_hull_meV_per_atom": 29, "magnetic_order": "antiferromagnetic"}, "notes_on_the_results": {"notes": ["The remaining notes are on the crystal's structure and ground state.", "The electrons with a U may settle in several states, and this is the lowest that a search found in this cell."]}, "run_times": {"this_property": ["Our DFT code, r²SCAN+U single point with density of states, 2 runs (26 atoms, 6×6×6 k-mesh, 10×10×10 k-mesh for the density of states, spin-polarised): 5.5 to 7.2 min each on 16 vCPUs (Intel Xeon).", "Of these, the runs added for the analysis of the shells (methods run: r²SCAN+U) used 87 vCPU-minutes.", "Of these, the runs added for the analysis of the band edges (methods run: r²SCAN+U) used 1.9 vCPU-hours.", "A calculation may also rest on runs that weren't added for it."]}}